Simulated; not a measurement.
{"formula": "Ba3In2WO9", "space_group": "P-3m1", "property": "Seebeck coefficient against doping and temperature", "of": {"carriers": "holes"}, "method": {"name": "Boltzmann equation at a constant relaxation time, on r²SCAN's bands with spin–orbit coupling", "program": "The DFT code and BoltzTraP2 26.3.1", "known_error": "In our only tests with gaps over 1 eV in r²SCAN, on three oxides and TiCoSb, whose gaps reach 2.2 eV, it fell short of all 14 measured coefficients, typically by a third."}, "notes": ["BoltzTraP2 interpolated the bands from 107 k-points that symmetry leaves distinct, and misses further points near the edges by about 1 meV.", "Each mass is that of one parabolic band with as many holes and the same conductivity or Seebeck coefficient.", "While one sign of carrier conducts, the coefficient depends on how the relaxation time changes with energy, and not on its length. The second set of values has scattering in proportion to the density of states, which in doped crystals missed measurements by more, nearly always falling short, and sometimes had the wrong sign.", "Doping only moves the Fermi level in the static crystal's bands, which is crude at 10²¹ per cm³. Phonon drag and polarons are left out, and whether the crystal can be so doped or so heated isn't calculated.", "The remaining notes are on the crystal's structure and ground state.", "The gap in r²SCAN is typically 20 to 30% too narrow, by our tests."], "caution": "Some of these results are doubtful; see the notes after them.", "structure": {"cell": {"a": 5.891, "c": 7.215}, "sites": [["Ba", "1a", 0, 0, 0], ["Ba", "2d", "1/3", "2/3", 0.3129], ["In", "2d", "1/3", "2/3", 0.8325], ["W", "1b", 0, 0, 0.5], ["O", "3e", 0.5, 0, 0], ["O", "6i", 0.1552, 0.8448, 0.6522]], "relaxed_in": "r²SCAN", "starting_structure": "a calculated one from the Materials Project"}, "values": {"net_doping_per_cm3": [1e+18, 1e+19, 1e+20, 1e+21], "seebeck_coefficient_microvolt_per_K": {"300 K": [707, 509, 320, 160], "600 K": [802, 603, 406, 210], "900 K": [830, 632, 433, 234]}, "seebeck_coefficient_with_scattering_by_density_of_states_microvolt_per_K": {"300 K": [588, 392, 210, 115], "600 K": [749, 551, 358, 191], "900 K": [815, 617, 420, 233]}, "seebeck_coefficient_by_axis_microvolt_per_K": {"a": {"300 K": [706, 509, 320, 159], "600 K": [802, 603, 406, 211], "900 K": [830, 632, 433, 234]}, "c": {"300 K": [709, 513, 335, 199], "600 K": [806, 607, 409, 208], "900 K": [833, 636, 438, 237]}}, "conductivity_over_relaxation_time_1e18_per_ohm_m_s": {"300 K": [0.0084, 0.084, 0.81, 7.8], "600 K": [0.0079, 0.079, 0.79, 7.9], "900 K": [0.0076, 0.076, 0.76, 7.5]}, "conductivity_over_relaxation_time_by_axis_1e18_per_ohm_m_s": {"a": {"300 K": [0.012, 0.12, 1.2, 12], "600 K": [0.012, 0.12, 1.2, 12], "900 K": [0.011, 0.11, 1.1, 11]}, "c": {"300 K": [0.00034, 0.0033, 0.031, 0.33], "600 K": [0.00035, 0.0035, 0.035, 0.36], "900 K": [0.00034, 0.0034, 0.034, 0.33]}}, "fermi_level_below_the_valence_band_top_eV": {"300 K": [-0.14, -0.08, -0.02, 0.06], "600 K": [-0.34, -0.22, -0.1, 0.03], "900 K": [-0.57, -0.39, -0.21, -0.01]}, "conductivity_mass_in_electron_masses": {"300 K": [3.4, 3.4, 3.5, 3.6], "600 K": [3.5, 3.5, 3.6, 3.6], "900 K": [3.7, 3.7, 3.7, 3.7]}, "seebeck_mass_in_electron_masses": {"300 K": [5.2, 5.2, 5.5, 6.7], "600 K": [5.4, 5.4, 5.4, 5.3], "900 K": [4.5, 4.5, 4.5, 4.3]}, "highest_power_factor_over_relaxation_time_1e10_W_per_m_K2_s": {"300 K": 20, "600 K": 35, "900 K": 41}, "doping_at_that_power_factor_per_cm3": {"300 K": 1e+21, "600 K": 1e+21, "900 K": 1e+21}, "seebeck_coefficient_at_that_power_factor_microvolt_per_K": {"300 K": 160, "600 K": 210, "900 K": 234}, "gap_of_these_bands_eV": 2.76}, "ground_state": {"method": "r²SCAN", "program": "dft", "energy_above_hull_meV_per_atom": 8, "magnetic_order": "none"}, "notes_on_the_results": {"notes": ["The bands have a gap of 2.76 eV, against a gap of 2.85 eV without spin–orbit coupling.", "Within 0.3 eV of their top, the valence bands have maxima at Γ (one valley), at Γ (one valley, 0.05 eV lower) and at A (one valley, 0.24 eV lower). Valleys with a barrier of under 15 meV between them count as one.", "The values without an axis are for grains of all orientations side by side. It can conduct under 5% as well along c as it does at best, so the coefficient there is of little use.", "The highest power factor is sought among the dopings of 10¹⁷ to 10²¹ per cm³ that give the coefficient the carriers' own sign, and leave the Fermi level within 0.5 eV of the gap. At 300, 600 and 900 K it is still rising at one of those limits.", "The remaining notes are on the crystal's structure and ground state.", "The crystal lies 8 meV per atom above another structure of this formula, one from the Materials Project in space group Immm."]}, "run_times": {"this_property": ["r²SCAN+SOC single point with band energies, 2 runs (15 atoms, 4×4×4 k-mesh): 21 s (bands at 31 k-points) and 56 s (bands at 108 k-points) on 16 vCPUs (Intel Xeon).", "BoltzTraP2, band interpolation and Boltzmann transport (15 atoms, 12 bands, 107 irreducible k-points): 4 s on 4 vCPUs (Intel Xeon).", "BoltzTraP2, band interpolation and search for valleys (15 atoms, 12 bands, 107 irreducible k-points): 2 s on 4 vCPUs (Intel Xeon).", "Together these used 21 vCPU-minutes."]}}